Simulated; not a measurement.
{"series": "IrF4*, on the clean faces of conductors", "what_changes": "the face", "about": "These values are gathered from the members' own records, and the series may have further members that aren't given here. A pair of members is compared in the methods that have both. The methods disagree on it if two put it in opposite orders, each by more than any stated margin, and it's otherwise too close to tell if one is within that margin. Signs are counted likewise. A percentage is null where the mean size is within the margin. Agreement between methods doesn't show that they're right.", "quantities": [{"quantity": "the energy of IrF4(g) → IrF4*, in eV", "methods_and_checks": ["Plane-wave PAW DFT. rev-vdW-DF2 made the structures and vibrations, from starts that learned potentials proposed, and r²SCAN+rVV10, optB88-vdW and RPBE are single points on those structures. optB88-vdW is close kin to rev-vdW-DF2, so their agreement shows little, and RPBE has no dispersion, so it binds large fragments too weakly. A star marks what is adsorbed. Each fragment is alone in its cell on a clean face, where a film that grows is crowded and rough. Energies are electronic, with no zero-point energy unless they say so. Against 9 binding energies of H, O and small molecules on Ru, Rh and Ir, derived from measurements, the mean absolute error was 0.33 eV (29% of the mean size) in rev-vdW-DF2, 0.49 (43%) in r²SCAN+rVV10, 0.33 (29%) in optB88-vdW and 0.29 (25%) in RPBE. In rev-vdW-DF2, all of them were too strong. RPBE's error is mostly that of NH₃ and two alkanes, which it binds too weakly or not at all. In rev-vdW-DF2, 7 differences between them of over 0.2 eV (0.61 on average) were 25% off, and 100% had the right sign. So rev-vdW-DF2 missed our pass mark (0.2 eV and 25%, with differences under 50% off and 85% right in sign). Trends between faces are barely tested. No measured case had a halogen, a precursor or a large ligand, or was on Mo or a compound. In all 26 whole reactions that were checked against tabulated enthalpies (of metal halides, carbonyls and RuO₄), all four methods put the way from the gaseous precursor to the film too far uphill, by a mean 1.6 to 1.9 eV a molecule (47% to 57% of the mean size). Their spread doesn't show this error, and how it's shared among the steps is unknown."], "members": [{"member": "Ir(100)", "rev-vdW-DF2": -3.02, "r²SCAN+rVV10": -3.37, "optB88-vdW": -3.15, "RPBE": -1.59}, {"member": "Ir(111)", "rev-vdW-DF2": -2.69, "r²SCAN+rVV10": -2.98, "optB88-vdW": -2.75, "RPBE": -1.31}, {"member": "Ir(211)", "note": "In DFT 1 of its 5 starts didn't stay whole, and the lowest of those became IrF3* + F*, so this minimum may be a high and short-lived one, whose energy is no guide to how strongly the face binds it.", "rev-vdW-DF2": -3.29, "r²SCAN+rVV10": -3.53, "optB88-vdW": -3.38, "RPBE": -2.24}, {"member": "IrAl(110)", "rev-vdW-DF2": -5.01, "r²SCAN+rVV10": -5.12, "optB88-vdW": -5.32, "RPBE": -3.6}, {"member": "IrSi(011)", "note": "In DFT 2 of its 4 starts didn't stay whole, and the lowest of those became IrF* + 3 F*, so this minimum may be a high and short-lived one, whose energy is no guide to how strongly the face binds it.", "rev-vdW-DF2": -4.53, "r²SCAN+rVV10": -4.97, "optB88-vdW": -4.65, "RPBE": -3.2}], "agreement": {"margin": 0.05, "all methods but RPBE": {"on_each_member's_sign": {"agree": 5, "disagree": 0}, "on_each_pair's_order": {"agree": 10, "disagree": 0}}, "all methods": {"on_each_member's_sign": {"agree": 5, "disagree": 0}, "on_each_pair's_order": {"agree": 10, "disagree": 0}}, "r²SCAN+rVV10 against rev-vdW-DF2": {"on_each_member's_sign": {"agree": 5, "disagree": 0}, "on_each_pair's_order": {"agree": 10, "disagree": 0}, "mean_difference": -0.286, "mean_absolute_difference_as_percent_of_the_mean_size": 7.7, "mean_absolute_difference_in_changes_between_members_as_percent_of_their_mean_size": 12.5}, "optB88-vdW against rev-vdW-DF2": {"on_each_member's_sign": {"agree": 5, "disagree": 0}, "on_each_pair's_order": {"agree": 10, "disagree": 0}, "mean_difference": -0.142, "mean_absolute_difference_as_percent_of_the_mean_size": 3.8, "mean_absolute_difference_in_changes_between_members_as_percent_of_their_mean_size": 8.8}, "RPBE against rev-vdW-DF2": {"on_each_member's_sign": {"agree": 5, "disagree": 0}, "on_each_pair's_order": {"agree": 10, "disagree": 0}, "mean_difference": 1.32, "mean_absolute_difference_as_percent_of_the_mean_size": 35.6, "mean_absolute_difference_in_changes_between_members_as_percent_of_their_mean_size": 13.7}}}]}